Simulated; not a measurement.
{"formula": "SrPuCl6", "space_group": "R-3", "property": "magnetic ground state among collinear orders", "method": {"name": "r²SCAN+U (U = 1 eV on Pu)", "program": "dft", "known_error": "Our tests don't give its error for the magnetic order of a compound of Np or Pu, and it can choose the wrong order, or give one to a crystal that really has none."}, "notes": ["The moments are spins alone, and a site's is that within a sphere whose radius is about 0.4 of its atom's shortest bond.", "The values with spin–orbit coupling rest on a further run, with no atom moved and the spins started along c. All the others leave it out. A small change in an actinide's spin doesn't show that the coupling matters little.", "The moments on plutonium are the spins alone, without the orbital moment, which opposes the spin and is usually as large or larger. The real moments on plutonium, and their order, may be quite different, or they may vanish."], "caution": "Some of these results are doubtful; see the notes after them.", "structure": {"cell": {"a": 6.664, "c": 19.486}, "sites": [["Sr", "3a", 0, 0, 0], ["Pu", "3b", 0, 0, 0.5], ["Cl", "18f", 0.0177, 0.3227, 0.4199]], "relaxed_in": "r²SCAN+U (U = 1 eV on Pu)", "starting_structure": "a calculated one from the Open Quantum Materials Database"}, "values": {"magnetic_order": "ferromagnetic", "kind_of_order_is_decided_in_this_method": false, "net_moment_μB_per_formula_unit": 4.0, "magnetisation_T": 0.19, "site_moments_μB": {"Pu": 3.87}, "with_spin_orbit": {"sizes_of_spin_moments_μB": {"Pu": 3.68}, "net_spin_moment_μB_per_formula_unit": 3.84}, "without_it_on_the_same_k_points": {"sizes_of_spin_moments_μB": {"Pu": 3.87}, "net_spin_moment_μB_per_formula_unit": 4.0}, "list_of_orders": [{"order": "spins opposed in 2/3 of the Pu–Pu pairs at 6.66 Å and 2/3 at 7.55 Å", "energy_meV_per_magnetic_atom": -0.4}, {"order": "parallel spins", "energy_meV_per_magnetic_atom": 0}, {"order": "spins opposed in 2/3 of the Pu–Pu pairs at 6.66 Å and 1/3 at 7.55 Å", "energy_meV_per_magnetic_atom": 0.2}, {"order": "spins opposed in none of the Pu–Pu pairs at 6.66 Å and all at 7.55 Å", "energy_meV_per_magnetic_atom": 0.3}]}, "ground_state": {"method": "r²SCAN+U", "program": "dft", "energy_above_hull_meV_per_atom": 15}, "notes_on_the_results": {"notes": ["By their coarse meshes of k-points, the list's energies can be several meV off.", "The lowest orders that were compared lie within 1 meV per magnetic atom of each other, so in this method the crystal would order only below about 10 K, if at all, unless other pairs of spins couple more strongly.", "The magnetic order is undecided, since the lowest states are too close to rank with confidence. One of them has opposed spins and no net moment, and the values are for another.", "This is the lowest state found from four collinear starts. The list's distances and energies, per Pu, are from rougher runs with fewer k-points, on the structure relaxed from parallel spins. With the full k-points, and relaxed only where that promised a gain, the best other state lies 0.1 meV per Pu higher. The gap depends on the order: in r²SCAN+U and on the same k-points, another state, with opposed spins and no net moment, has a gap that is 0.09 eV wider. In the rougher runs, an opposed order at +0.3 meV per Pu has a gap in r²SCAN+U that is 0.20 eV wider than parallel spins'.", "The electrons with a U may settle in several states, and this is the lowest that a search found in this cell."]}}